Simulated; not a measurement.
{"formula": "K4AgCu3F12", "space_group": "I4/mmm", "property": "magnetic ground state among collinear orders", "method": {"name": "r²SCAN+U (U = 3 eV on Cu)", "program": "dft", "known_error": "It can choose the wrong order, or give one to a crystal that really has none, and on three antiferromagnets of divalent Cu in our tests, r²SCAN with a U made the strongest coupling 1.3 to 1.9 times the measured one. Its competing phases and elements may have used any of our builds. Put on one zero, their energies agreed within 0.13 meV per atom in nine of ten, but about one magnetic run in fifty ended in another state."}, "notes": ["The moments are spins alone, and a site's is that within a sphere whose radius is about 0.4 of its atom's shortest bond.", "A label such as Cu2 counts that element's sites, in the structure's order.", "Where Cu is beyond divalent, the gap and the moments can be false: r²SCAN with a U gave both to LaCuO₃, whose films are paramagnetic metals (Wang et al., arXiv:2504.07369, 2025).", "With a U, an order of the d orbitals can distort a crystal far more than it really does."], "caution": "Some of these results are doubtful; see the notes after them.", "structure": {"cell": {"a": 8.259, "c": 8.189}, "sites": [["K", "8f", 0.25, 0.25, 0.25], ["Ag", "2a", 0, 0, 0], ["Cu", "2b", 0, 0, 0.5], ["Cu", "4c", 0, 0.5, 0], ["F", "4d", 0, 0.5, 0.25], ["F", "4e", 0, 0, 0.2489], ["F", "8i", 0.2748, 0, 0], ["F", "8j", 0.2655, 0.5, 0]], "relaxed_in": "r²SCAN+U (U = 3 eV on Cu)", "starting_structure": "a calculated one from the Alexandria database"}, "values": {"magnetic_order": "antiferromagnetic", "kind_of_order_is_decided_in_this_method": true, "net_moment_μB_per_formula_unit": 0.0, "site_moments_μB": {"Ag": [0.42, -0.42], "Cu2": [0.78, -0.78], "Cu1": [0.89, -0.89], "F4": [0.06, -0.06], "F2": [0.11, -0.11]}, "list_of_orders": [{"order": "the ground state's order (spins opposed in none of the Ag–Cu1 pairs at 4.11 Å, all of the Cu2–Cu2 pairs at 4.11 Å, all of the Ag–Cu2 pairs at 4.13 Å and all of the Ag–Cu1 pairs at 5.84 Å)", "energy_meV_per_magnetic_atom": -48}, {"order": "spins opposed in none of the Ag–Cu1 pairs at 4.11 Å, none of the Cu2–Cu2 pairs at 4.11 Å, all of the Ag–Cu2 pairs at 4.13 Å and none of the Ag–Cu1 pairs at 5.84 Å", "energy_meV_per_magnetic_atom": -41}, {"order": "spins opposed in none of the Ag–Cu1 pairs at 4.11 Å, all of the Cu2–Cu2 pairs at 4.11 Å, half of the Ag–Cu2 pairs at 4.13 Å and none of the Ag–Cu1 pairs at 5.84 Å", "energy_meV_per_magnetic_atom": -33}, {"order": "spins opposed in all of the Ag–Cu1 pairs at 4.11 Å, all of the Cu2–Cu2 pairs at 4.11 Å, all of the Ag–Cu2 pairs at 4.13 Å and none of the Ag–Cu1 pairs at 5.84 Å", "energy_meV_per_magnetic_atom": -16.7}, {"order": "Ag opposed to Cu (spins opposed in all of the Ag–Cu1 pairs at 4.11 Å, none of the Cu2–Cu2 pairs at 4.11 Å, all of the Ag–Cu2 pairs at 4.13 Å and all of the Ag–Cu1 pairs at 5.84 Å)", "energy_meV_per_magnetic_atom": -1.1}, {"order": "parallel spins", "energy_meV_per_magnetic_atom": 0}]}, "ground_state": {"method": "r²SCAN+U", "program": "dft", "energy_above_hull_meV_per_atom": 13}, "notes_on_the_results": {"notes": ["By their coarse meshes of k-points, the list's energies can be several meV off.", "The crystal's relaxation began in space group Im-3m with 20 atoms in the primitive cell, and didn't keep that symmetry.", "Spins are opposed in all of the Cu2–Cu2 pairs at 4.09 Å and in none of the Cu1–Cu2 pairs at 4.13 Å. The spins form alternating (001) layers, 4.1 Å apart. In the usual cubic axes of the undistorted crystal, they are (100) layers. The pairs that F bridges at over 140° are Ag–F–Cu at 4.09 Å (180°) and 4.13 Å (180°), 2/3 opposed; and Cu–F–Cu at 4.09 Å (180°) and 4.13 Å (180°), 1/3 opposed.", "This is the lowest state found from 15 collinear starts. The list's distances and energies, per Cu, are from rougher runs with fewer k-points, on the structure relaxed from parallel spins. With the two compared states relaxed and with the full k-points, this state lies 49 meV per Cu below parallel spins. The list leaves out further states, from −32 up.", "The electrons with a U may settle in several states, and this is the lowest that a search found in this cell. The orbitals with a U have less symmetry than the starting structure, and the atoms were free to follow.", "The crystal has moments on Ag, which has no U, and in our tests on such compounds the gap in r²SCAN+U was typically a third of HSE06's."]}}